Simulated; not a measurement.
{"formula": "YAu2Zn2Ga", "space_group": "P-3m1", "property": "orbital make-up of the electronic states", "method": {"name": "r²SCAN, with Löwdin's projections of the states", "program": "our DFT code", "known_error": "In our tests on 61 crystals, our DFT code and VASP agreed within 0.05 eV on a centre and 1 point on a share nine times in ten, but another choice of orbitals often changes a share by 10 to 60% of itself, and typically moves a centre by 0.1 eV, or by 0.3 for an early metal's d and 0.7 for a metal's p."}, "notes": ["Our DFT code projects the states on free atoms' orbitals, made orthogonal by Löwdin's method, and our own script averages over energy, so counts and shares are approximate.", "A shell's centre is the mean energy of the middle 80% of its filled states, over all its element's atoms, and its marks are the means around their 10% and 90% points. Its count includes its share of the bonds, so a formally empty shell has one too.", "In our tests against measurement (in arXiv:1505.05245 and arXiv:2007.11150), r²SCAN put the d states of Zn and Cd 1.6 to 3.2 eV too high.", "Energies are from the Fermi level, and states are counted down to −12 eV, or −17 for Y 4d, Zn 3d, Ga 4s and Ga 4p. A shell may have gaps between its marks, so its centre is a mean and needn't be a level. Weight in a distant band can pull a mark far out, and the centre too.", "Densities of states are of both spins, and are converged to about 5%, except beside narrow peaks and in dips. Those at the Fermi level are averaged over about 0.1 eV, so beside a steep edge they take in its tail.", "The rest of the states lies in shells that aren't named, such as most elements' outer s, or in no orbital, as between the atoms. Most metals' empty p shells aren't projected on, so their neighbours' counts and shares take in part of that weight.", "The d shell of Y is wide enough to take in part of the neighbours' states, so its weight in the filled states and at the Fermi level can be too high.", "These states are calculated without spin–orbit coupling, which would split Au 5d."], "values": {"filled_shells": {"Y 4d": {"electrons_per_atom": 2.4, "centre_eV": -2.72, "lower_mark_eV": -6.7, "upper_mark_eV": -0.3}, "Au 5d": {"electrons_per_atom": 9.7, "centre_eV": -5.18, "lower_mark_eV": -6.7, "upper_mark_eV": -4.1}, "Zn 3d": {"electrons_per_atom": 10.0, "centre_eV": -7.76, "lower_mark_eV": -8.0, "upper_mark_eV": -6.9}, "Ga 4s": {"electrons_per_atom": 1.5, "centre_eV": -6.4, "lower_mark_eV": -9.5, "upper_mark_eV": -2.0}, "Ga 4p": {"electrons_per_atom": 2.8, "centre_eV": -3.56, "lower_mark_eV": -7.7, "upper_mark_eV": -0.6}}, "states_at_the_fermi_level_per_eV_per_atom": 0.34, "mean_states_per_eV_per_atom_in_ranges_from_the_fermi_level": {"−1.5 to 0 eV": 0.35, "−0.3 to 0 eV": 0.37, "0 to 0.3 eV": 0.33, "0 to 1.5 eV": 0.41}, "shares_at_the_fermi_level_percent": {"Y 4d": 39, "Ga 4p": 18, "Au 5d": 8, "Ga 4s": 3, "Zn 3d": 1, "the rest": 31}, "states_at_the_fermi_level_per_eV_per_atom_of_its_element": {"Y 4d": 0.81, "Au 5d": 0.081, "Zn 3d": 0.008, "Ga 4s": 0.062, "Ga 4p": 0.37}}, "structure": {"cell": {"a": 4.488, "c": 6.301}, "sites": [["Y", "1a", 0, 0, 0], ["Au", "2d", "1/3", "2/3", 0.2651], ["Zn", "2d", "1/3", "2/3", 0.715], ["Ga", "1b", 0, 0, 0.5]], "relaxed_in": "r²SCAN", "starting_structure": "a calculated one from the Alexandria database"}, "ground_state": {"method": "r²SCAN", "program": "our DFT code", "energy_above_hull_meV_per_atom": 82, "magnetic_order": "none"}, "notes_on_the_results": {"notes": ["Within 1.5 eV of the Fermi level the density of states, per eV and atom and averaged over about 0.1 eV, is highest (0.50) at +1.30 eV. Within 1.5 eV of the Fermi level it is lowest (0.28) at −1.40 eV."]}, "run_times": {"this_property": ["Our DFT code, r²SCAN single point with density of states (6 atoms, 486 k-points, 3,179-point k-mesh for the density of states): 7 s on 16 vCPUs (AMD EPYC)."]}}